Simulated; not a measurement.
{"formula": "HfTi2Ir2In3", "space_group": "Amm2", "property": "optical response and colour of a metal", "method": {"name": "r²SCAN", "program": "dft", "known_error": "In our tests on 21 metals, its reflectance near 633 nm missed the measured one by 4 percentage points in the median, but by 19 to 28 in copper, TiN and AuAl₂, and in an earlier test by 38 in VN."}, "notes": ["The spectrum is that of independent particles, without local fields or spin–orbit coupling. The free electrons' damping isn't calculated, but taken as 0.1 eV. The transitions between bands are smeared by 0.1 eV, and their lifetimes, which would smooth peaks and dips, are left out.", "A reflectance is a flat surface's at normal incidence, and the colour is that of its mirror reflection in daylight. They and ε are means over polarisations. The film is free-standing and has that mean ε, and the sunlight is AM1.5G. The sphere is far smaller than the wavelength, and a value for a range is a mean over photon energy.", "The lowest plasmon is taken as the first energy at which ε₁ rises through zero with an ε₂ under 2, or under 5 if that zero is sharp. The strongest peak of energy loss can lie far higher. Over 8 eV ε₁ often grazes zero, so the plasmon can be many eV wide, and another zero could have counted. Its energy hasn't been tested against measurement."], "values": {"unscreened_plasma_energy_of_free_electrons_eV": 2.07, "least_unscreened_plasma_energy_over_polarisations_eV": 1.61, "polarisation_of_plasmon_and_onset": "along a", "lowest_plasmon_eV": 14.09, "interband_onset_eV": null, "reflectance_percent": {"450 nm": 54, "550 nm": 54, "633 nm": 59, "650 nm": 60}, "permittivity_at_633_nm": {"ε1": -1.5, "ε2": 27}, "interband_ε2": {"0.5 eV": 40, "0.75 eV": 61, "1 eV": 53, "1.25 eV": 43, "1.5 eV": 43, "2 eV": 26, "3 eV": 18, "5 eV": 12}, "plasmonic_quality_−ε1/ε2_at_633_nm": 0.06, "colour_CIELAB": {"L*": 79, "a*": 2, "b*": 2, "C*": 3}, "sunlight_absorbed_by_an_opaque_piece_percent": 40, "daylight_through_a_10_nm_film_percent": 19, "width_of_hyperbolic_range_eV": 0.0, "absorption_of_a_small_sphere_in_water_um2_per_um3": {"400 to 700 nm": 12, "700 to 1350 nm": 3.3}, "mean_interband_ε2_from_800_to_2500_nm": 50}, "structure": {"cell": {"a": 3.091, "b": 12.835, "c": 7.405}, "sites": [["Hf", "2a", 0, 0, 0], ["Ti", "4d", 0, 0.2091, 0.3697], ["Ir", "4e", 0.5, 0.1703, 0.0821], ["In", "2b", 0.5, 0, 0.3522], ["In", "4e", 0.5, 0.1191, 0.6956]], "relaxed_in": "r²SCAN", "starting_structure": "a calculated one from the Open Quantum Materials Database"}, "ground_state": {"method": "r²SCAN", "program": "dft", "energy_above_hull_meV_per_atom": 15, "magnetic_order": "none"}, "notes_on_the_results": {"notes": ["The free electrons' plasma energy is 2.07 eV (2.8 along a, 1.6 along b and 1.6 along c). The plasmon is given for light polarised along a, where the crystal conducts best. That polarisation's ε₁ first rises through zero at 0.32 eV, but with an ε₂ of 48 that is too damped to count as a plasmon. The lowest zero that is sharp, or has little loss, is the plasmon at 14.09 eV.", "Up to 8 eV, the mean ε₂ of the transitions between bands has a local peak of 61 at 0.8 eV. For light polarised along a, the ε₂ of the transitions between bands is already over 1 at 0.3 eV, the lowest energy that is looked at, so no onset is given. A clear window, in which it stays under 1 just above the plasmon, is looked for only where the plasmon lies under 5 eV.", "At 633 nm, depending on the polarisation, it reflects 59% along a, 61% along b and 58% along c, a contrast of 3 points.", "The absorption of a small sphere of it in water has no strong, clear peak between 0.5 and 5 eV, but rises to 45 μm² per μm³ by 5 eV. The sphere's plasmon needs ε₁ near −3.5 and a small ε₂.", "From 2.05 eV to 3.23 eV, ε₁ is negative for one polarisation and positive for another, and that is the widest of several such stretches. But to count as hyperbolic it has to be larger in size than ε₂ in both, and no such range is 0.05 eV wide. Within that stretch it comes nearest at 2.60 eV, where ε is 1.2 + 21i along a, −2.9 + 22i along b and 2.7 + 20i along c."]}, "run_times": {"this_property": ["r²SCAN single point with independent-particle optics (8 atoms, 420 k-points, 210-point k-mesh for the optics, 131 bands, k·p interpolation between the k-points): 2.0 min on 4 vCPUs (AMD EPYC)."]}}